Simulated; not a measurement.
{"formula": "Gd2Au2Sn", "space_group": "P4/mbm", "property": "Mössbauer parameters", "of": {"nucleus": "155Gd"}, "method": {"name": "r²SCAN", "program": "dft", "known_error": "In our tests its isomer shifts missed 17 measured ones by 0.02 mm/s on average, of a range of 0.7."}, "notes": ["The parameters are for atoms at rest. Velocities are for the γ ray of 86.5 keV. The coupling is eQVzz, for the ground level's tabulated quadrupole moment Q of +1270 mb (Stone, IAEA, INDC(NDS)-0833, 2021).", "The isomer shift is against a source in SmPd₃, from the density at the nucleus by a straight line that is fitted to the measured shifts of 17 sites. Thirteen of those sites are in closely related silicides, and none is in an oxide. In our tests on three metals, Vzz was 0.4 to 1.6 times the measured one.", "Spin–orbit coupling is left out, which can move the gradients at and beside Gd, Au and Sn. In our tests it moved some heavy elements' by next to nothing, and Bi's in Bi₂Se₃ by over half.", "The gradients are those of the magnetic state, whose order, uneven filling of the orbitals or slight distortion can give a site a gradient or an asymmetry that the structure's symmetry forbids.", "Where the asymmetry is near 1, the signs and Vzz's axis say little.", "The remaining notes are on the crystal's structure and ground state.", "r²SCAN can choose the wrong magnetic order in a metal."], "caution": "The crystal's structure or ground state is in some doubt; see the notes after the results.", "structure": {"cell": {"a": 7.917, "c": 3.83}, "sites": [["Gd", "4g", 0.1717, 0.6717, 0], ["Au", "4h", 0.3736, 0.8736, 0.5], ["Sn", "2b", 0, 0, 0.5]], "relaxed_in": "r²SCAN", "starting_structure": "a calculated one from the Materials Project"}, "values": {"sites": {"Gd": {"isomer_shift_mm_per_s": 0.37, "quadrupole_coupling_mm_per_s": 4.28, "Vzz_1e21_V_per_m2": 9.73, "asymmetry": 0.99}}}, "ground_state": {"method": "r²SCAN", "program": "dft", "energy_above_hull_meV_per_atom": 35, "magnetic_order": "antiferromagnetic"}, "notes_on_the_results": {"notes": ["At Gd the asymmetry is so near 1 that the quadrupole coupling and Vzz have no sign.", "No hyperfine field is given, since in our tests at Eu and Gd its contact part was 3 to 8 times the whole measured field.", "The remaining notes are on the crystal's structure and ground state.", "In its magnetic order, a distortion shifts atoms by up to 0.01 Å, which is averaged out in the structure that is given."]}, "run_times": {"this_property": ["r²SCAN single point with electric field gradients, 2 runs (20 atoms, spin-polarised): 79 s (256 k-points) and 99 s (384 k-points) on 16 vCPUs (AMD EPYC)."]}}